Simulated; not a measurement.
{"formula": "Cs3H2Br", "space_group": "P-3m1", "property": "relaxed structure and formation energy", "method": {"name": "r²SCAN+rVV10", "program": "dft"}, "notes": ["A learned potential took the relaxation's first steps, and DFT finished it. No distortion of lower symmetry was looked for, except any that an order of spins or orbitals brings, so the crystal may be unstable against one.", "The hull is built from a list of measured and predicted phases of these elements, in the same method. Most of those were relaxed by a learned potential and then loosely by DFT, which in a few left the potential's cell as it was.", "The formation energy leaves out zero-point energy, which matters with so much hydrogen.", "A label such as Cs1 counts that element's sites, in the structure's order.", "The formation energy is relative to bcc Cs, H₂ molecules and solid Br₂.", "Our list of phases has no other structure of this formula, so none was compared.", "The gap in r²SCAN+rVV10 is typically 20 to 30% too narrow, by our tests."], "structure": {"cell": {"a": 4.672, "c": 11.492}, "sites": [["Cs", "1a", 0, 0, 0], ["Cs", "2d", "1/3", "2/3", 0.2991], ["H", "2d", "1/3", "2/3", 0.8503], ["Br", "1b", 0, 0, 0.5]], "relaxed_in": "r²SCAN+rVV10", "before_relaxation": {"source": "a calculated one from the Open Quantum Materials Database", "space_group": "P-3m1", "cell": {"a": 4.719, "c": 11.728}, "sites": [["Cs", "1a", 0, 0, 0], ["Cs", "2d", "1/3", "2/3", 0.303], ["H", "2d", "1/3", "2/3", 0.8489], ["Br", "1b", 0, 0, 0.5]]}}, "values": {"formation_energy_eV_per_atom": -0.855, "energy_above_hull_meV_per_atom": 32, "cohesive_energy_eV_per_atom": 2.27, "band_gap_eV": 3.0, "gap_is_direct": false, "least_direct_gap_eV": 3.04, "density_g_per_cm3": 3.67, "volume_Å3_per_atom": 36.21, "magnetic_order": "none", "dimensions_of_bonding": 3, "is_polar": false, "nearest_neighbours_Å": {"Cs–H": 3.2, "Cs–Br": 3.55}, "neighbours": {"Cs1": "6 H at 3.20 Å [CsH₆ octahedron, angles 86 to 94°]", "Cs2": "3 H at 3.20 Å and 3 Br at 3.55 Å [CsH₃Br₃ octahedron, uneven bonds, angles 82 to 94°]", "H": "6 Cs at 3.20 Å", "Br": "6 Cs at 3.55 Å"}, "lowest_mixture_of_other_formulas": [{"formula": "CsH", "space_group": "Pm-3m", "share_of_atoms": 0.667, "formation_energy_eV_per_atom": -0.3, "structure_is_from": "the Materials Project"}, {"formula": "CsBr", "space_group": "Pm-3m", "share_of_atoms": 0.333, "formation_energy_eV_per_atom": -2.06, "structure_is_from": "the Materials Project"}], "energy_above_that_mixture_meV_per_atom": 32}, "notes_on_the_results": {"notes": ["The CsH in the mixture lies 7 meV per atom below a measured form, which is in space group Fm-3m (COD 9008622).", "The relaxed crystal is itself among the listed phases, one from OQMD.", "No moments survive from a start with parallel spins.", "The band gap is indirect, from M to Γ. The least direct gap lies at Γ."], "on_the_method": {"known_error": "On compounds with a large volume per atom in our tests, it missed measured formation enthalpies by 0.06 eV per atom and volumes by 1.7% on average. Its competing phases and elements may have used any of our builds. Put on one zero, their energies agreed within 0.13 meV per atom in nine of ten, but about one magnetic run in fifty ended in another state."}}, "run_times": {"relaxation_and_ground_state": ["The learned potential PET-MAD, first guess at the structure, which DFT may not use (6 atoms): 14 s on 4 vCPUs (Intel Xeon).", "r²SCAN+rVV10 single point (6 atoms, 50 k-points, spin-polarised): 8 s on 4 vCPUs (Intel Xeon).", "r²SCAN+rVV10 relaxation (6 atoms, 50 k-points, 7 steps): 8 s on 4 vCPUs (Intel Xeon).", "r²SCAN+rVV10 relaxation (6 atoms, 243 k-points, 2 steps): 5 s on 16 vCPUs (Intel Xeon).", "r²SCAN+rVV10 single point with band energies, 2 runs (6 atoms, 50 k-points): 10 s (bands at 52 k-points) and 14 s (bands at 19 k-points) on 4 vCPUs (Intel Xeon).", "Together these used 4.9 vCPU-minutes."]}}